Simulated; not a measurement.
{"formula": "Rh4AuZn5", "space_group": "P4/mmm", "property": "plasma frequency and Fermi velocity", "method": {"name": "r²SCAN", "program": "The DFT code and BoltzTraP2 26.3.1", "known_error": "In our tests on 28 metals, its plasma frequencies missed the measured ones by 13% in the median and were mostly too high, most of all in the magnets Fe and FeSn, at 1.7 and 2.6 times the measured."}, "notes": ["BoltzTraP2 interpolated the bands from 156 irreducible k-points. The sums over the Fermi surface are at 300 K, without spin–orbit coupling. The plasma frequency is Drude's, unscreened. All electrons are taken to have one mean free path λ, which isn't calculated. Correlations that make electrons heavier are left out."], "structure": {"cell": {"a": 3.041, "c": 14.833}, "sites": [["Rh", "2g", 0, 0, 0.2043], ["Rh", "2g", 0, 0, 0.4019], ["Au", "1a", 0, 0, 0], ["Zn", "1d", 0.5, 0.5, 0.5], ["Zn", "2h", 0.5, 0.5, 0.1124], ["Zn", "2h", 0.5, 0.5, 0.3047]], "relaxed_in": "r²SCAN", "starting_structure": "a calculated one from the Alexandria database"}, "values": {"plasma_frequency_eV": 5.67, "rms_fermi_velocity_1e5_m_per_s": 7.07, "resistivity_times_mean_free_path_1e-16_ohm_m2": 11.2, "lowest_plasma_frequency_eV": 4.57, "highest_plasma_frequency_eV": 6.15, "resistivity_times_mean_free_path_along_best_axis_1e-16_ohm_m2": 9.22, "resistivity_times_mean_free_path_along_worst_axis_1e-16_ohm_m2": 20.1}, "ground_state": {"method": "r²SCAN", "program": "dft", "energy_above_hull_meV_per_atom": 21, "magnetic_order": "none"}, "notes_on_the_results": {"notes": ["The plasma frequency is 6.15 eV in the ab plane and 4.57 along c, with a root mean square of 5.67. On their own k-mesh, these sums have 0.34 states per eV and atom at the Fermi level.", "The resistivity times λ is 9.22 × 10⁻¹⁶ Ω m² in the ab plane and 20.1 along c, with a harmonic mean of 11.2."]}, "run_times": {"this_property": ["r²SCAN single point with band energies (10 atoms, 324 k-points, bands at 70 k-points): 18 s on 4 vCPUs (AMD EPYC).", "r²SCAN single point with band energies, 2 runs (10 atoms, 324 k-points): 9 s (bands at 156 k-points) and 19 s (bands at 320 k-points) on 16 vCPUs (AMD EPYC).", "BoltzTraP2, band interpolation and Boltzmann transport, 2 runs (10 atoms, 11 bands): 12 s (70 irreducible k-points) and 13 s (156 irreducible k-points) on 4 vCPUs (Intel Xeon).", "Together these used 10 vCPU-minutes."]}}